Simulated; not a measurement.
{"formula": "Sr2Au5Zn5", "space_group": "Pmmm", "property": "plasma frequency and Fermi velocity", "method": {"name": "r²SCAN", "program": "The DFT code and BoltzTraP2 26.3.1", "known_error": "In our tests on 28 metals, its plasma frequencies missed the measured ones by 13% in the median and were mostly too high, most of all in the magnets Fe and FeSn, at 1.7 and 2.6 times the measured."}, "notes": ["BoltzTraP2 interpolated the bands from 7173 irreducible k-points. The sums over the Fermi surface are at 300 K, without spin–orbit coupling. The plasma frequency is Drude's, unscreened. All electrons are taken to have one mean free path λ, which isn't calculated. Correlations that make electrons heavier are left out."], "values": {"plasma_frequency_eV": 6.04, "rms_fermi_velocity_1e5_m_per_s": 8.94, "resistivity_times_mean_free_path_1e-16_ohm_m2": 13.0, "lowest_plasma_frequency_eV": 4.94, "highest_plasma_frequency_eV": 7.64, "resistivity_times_mean_free_path_along_best_axis_1e-16_ohm_m2": 8.66, "resistivity_times_mean_free_path_along_worst_axis_1e-16_ohm_m2": 18.2}, "structure": {"cell": {"a": 4.36, "b": 5.491, "c": 9.885}, "sites": [["Sr", "1a", 0, 0, 0], ["Sr", "1g", 0, 0.5, 0.5], ["Au", "1d", 0.5, 0, 0.5], ["Au", "2q", 0, 0, 0.3169], ["Au", "2r", 0, 0.5, 0.1671], ["Zn", "1f", 0.5, 0.5, 0], ["Zn", "4v", 0.5, 0.2501, 0.2481]], "relaxed_in": "r²SCAN", "starting_structure": "a calculated one from the Alexandria database"}, "ground_state": {"method": "r²SCAN", "program": "dft", "energy_above_hull_meV_per_atom": 39, "magnetic_order": "none"}, "notes_on_the_results": {"notes": ["The plasma frequency is 7.64 eV along a, 5.17 along b and 4.94 along c, with a root mean square of 6.04. On their own k-mesh, these sums have 0.34 states per eV and atom at the Fermi level.", "The resistivity times λ is 8.66 × 10⁻¹⁶ Ω m² along a, 16.6 along b and 18.2 along c, with a harmonic mean of 13.0."]}, "run_times": {"this_property": ["r²SCAN single point with band energies, 19 runs (12 atoms, 210 k-points): from 12 s (bands at 72 k-points) to 43 s (bands at 868 k-points) on 16 vCPUs (AMD EPYC), summing to 9.5 min.", "BoltzTraP2, band interpolation and Boltzmann transport, 5 runs (12 atoms, 7 bands): from 6 s (72 irreducible k-points) to 35 s (2,604 irreducible k-points) on 4 vCPUs (AMD EPYC), summing to 69 s.", "BoltzTraP2, band interpolation and Boltzmann transport (12 atoms, 7 bands, 7,173 irreducible k-points): 2.8 min on 32 vCPUs (Intel Xeon).", "Together these used 4.1 vCPU-hours."]}}